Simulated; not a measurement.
{"material": "amorphous Al₆₀Hf₂₈Si₁₂ oxynitride with 44% N", "nominal_atomic_percent": {"Al": 25.07, "Hf": 11.7, "N": 25.62, "O": 32.6, "Si": 5.01}, "how_its_cells_were_made": "The learned potential PET-MAD-S 1.6 cooled 6 melts of about 100 atoms (starting temperature 3900 to 4400 K) at 85 to 97 K/ps, with its pressure corrected to DFT's, to 45% of their starting temperature, and then to 300 K in a few ps. VASP, in r²SCAN+rVV10 without spin, then relaxed each glass's atoms and volume at 0 K. Springs kept the hot anions from pairing. So fast a quench leaves more disorder than a real glass has, and the composition may really crystallise or unmix.", "cell": "Number 1 of 6. One cell's values scatter about the glass's.", "atoms_in_the_cell": {"Al": 25, "Hf": 11, "N": 25, "O": 32, "Si": 5}, "structure": {"method": "A learned potential's quench, last relaxed in r²SCAN+rVV10 by our DFT code.", "cubic_cell_side_angstrom": 10.236, "positions_angstrom": {"Al": [[5.95, 0.34, 6.75], [2.92, 0.52, 7.45], [3.36, 1.29, 10.05], [3.69, 2.04, 5.6], [6.43, 3.67, 2.35], [4.16, 7.57, 3.71], [4.88, 9.04, 1.25], [2.14, 9.05, 1.71], [9.62, 10.15, 6.29], [5.24, 2.88, 8.25], [5.79, 6.42, 0.12], [1.0, 5.01, 4.62], [4.55, 8.39, 8.43], [7.75, 7.1, 2.16], [5.63, 0.03, 3.91], [2.16, 7.61, 6.31], [7.48, 5.53, 7.61], [8.12, 2.23, 7.71], [9.81, 6.23, 6.83], [4.41, 3.8, 0.71], [2.86, 6.69, 0.71], [8.12, 1.95, 4.68], [4.56, 5.12, 6.39], [2.21, 9.92, 4.79], [9.06, 3.17, 2.46]], "Hf": [[9.84, 8.2, 4.05], [0.46, 2.1, 9.96], [10.19, 6.26, 0.04], [2.08, 4.94, 7.89], [1.08, 8.79, 8.63], [6.56, 1.06, 0.51], [7.64, 8.69, 8.45], [7.95, 4.08, 10.09], [1.54, 4.24, 1.79], [6.9, 7.56, 5.58], [3.47, 1.53, 2.57]], "N": [[3.88, 0.64, 4.37], [3.56, 7.89, 2.04], [6.06, 4.71, 0.73], [7.56, 2.61, 1.36], [9.33, 1.86, 6.23], [6.95, 3.67, 8.08], [1.13, 9.65, 3.25], [3.26, 0.12, 1.16], [0.08, 0.39, 0.96], [4.95, 2.23, 9.96], [1.01, 6.89, 7.81], [8.36, 7.37, 7.01], [5.93, 8.76, 7.11], [8.02, 6.59, 3.95], [10.02, 3.7, 0.84], [4.53, 1.47, 7.16], [5.76, 0.28, 2.13], [4.63, 3.31, 2.65], [1.95, 1.4, 6.07], [1.13, 4.19, 6.19], [8.98, 8.46, 2.22], [2.95, 8.91, 7.58], [1.54, 2.16, 2.76], [7.51, 3.6, 3.89], [9.94, 4.44, 3.54]], "O": [[1.04, 2.91, 8.18], [2.95, 8.23, 4.82], [8.88, 2.24, 9.25], [1.73, 8.1, 0.17], [1.71, 5.27, 9.83], [3.17, 6.14, 6.52], [6.21, 7.6, 1.39], [2.05, 0.7, 8.99], [5.63, 8.52, 4.2], [5.28, 9.42, 9.73], [4.07, 4.21, 7.89], [7.86, 9.82, 0.05], [9.13, 5.28, 8.64], [4.24, 3.72, 5.24], [4.74, 5.91, 4.06], [0.83, 9.18, 5.82], [6.85, 6.74, 8.99], [6.11, 5.87, 6.42], [8.57, 9.33, 5.1], [4.21, 6.96, 9.6], [9.62, 9.76, 7.99], [6.64, 0.95, 5.11], [7.21, 0.72, 7.88], [8.44, 5.86, 1.02], [9.52, 8.16, 9.86], [9.26, 1.49, 3.31], [2.45, 4.75, 3.67], [2.56, 2.83, 0.42], [3.43, 5.13, 1.3], [8.68, 4.99, 6.03], [0.6, 6.67, 5.17], [1.07, 6.26, 1.75]], "Si": [[8.5, 4.96, 4.36], [9.2, 9.32, 0.83], [0.75, 2.58, 6.55], [0.45, 0.88, 2.61], [4.04, 4.49, 3.73]]}}, "density": {"method": "The volume that VASP's r²SCAN+rVV10 gave after the learned potential's quench.", "known_error": "It was 4% from the measured density (root mean square) in 45 oxide glasses and dense films.", "g_per_cm3": 5.64}, "thermal_conductivity": {"method": "Calculated by the harmonic theory of Allen and Feldman, in r²SCAN+rVV10 without spin, by our plane-wave PAW DFT code. That relaxed the cell's atoms again at its volume, to 0.003 eV/Å, and found its force constants by perturbation theory, at 500 eV and Γ. They were interpolated to 4×4×4 wavevectors, with the long-ranged forces of the Born charges. A mode's diffusivity sums its couplings to the others by the heat flux, and we gave that sum's delta function a Gaussian's standard deviation of 1.5 meV, which is four spacings of the lower half of the modes. The modes have Bose–Einstein statistics, and the structure is frozen at every temperature. Anharmonicity, the long free paths of sound waves, any electrons' heat and a film's interfaces are left out.", "known_error": "It usually reads low, and it failed its check on films. For about 55 bulk oxide glasses at room temperature, it gave a median 0.8 of the measured value, and 0.65 to 1.1 for eight in ten. About a quarter of those were measured as diffusivities, which we multiplied by our own heat capacities. For 19 oxide and nitride films the median was 0.8 too, but that range was 0.5 to 1.6, and it predicted the changes between one laboratory's films no better than assuming none. In–Zn and In–Ga–Zn oxides read 0.45 to 0.75, and no oxide of Hf or Zr could be checked. Other temperatures are nearly unchecked, and the cold values can be much lower still, as Si₃N₄'s was at 100 K.", "at_300_k_w_per_m_k": 1.02, "along_x_y_and_z_at_300_k_w_per_m_k": [1.07, 1.03, 0.958], "by_temperature_w_per_m_k": {"100 K": 0.38, "150 K": 0.603, "200 K": 0.783, "250 K": 0.919, "300 K": 1.02, "400 K": 1.15, "500 K": 1.23, "600 K": 1.27}}, "dielectric_response": {"method": "Perturbation theory in r²SCAN+rVV10 by our DFT code, on a shifted 2×2×2 mesh, with the ions' part from the harmonic modes at Γ. One soft mode can dominate that part in a cell.", "known_error": "These weren't themselves checked against measurements. In 356 oxide cells both constants were a median 2% above those of a method in VASP, whose static constant erred by about 25% against measured oxides. That one was 1.6 to 1.8 times too high for five of nine films with much La or Zr, and only 0.4 to 0.6 of the four highest measured constants, those of Nb₂O₅, SrTa₂O₆, LaLuO₃ and a bismuth borate.", "electronic_dielectric_constant": 4.26, "static_dielectric_constant": 15.2, "mean_born_charges_e": {"Al": 2.85, "Hf": 4.57, "N": -2.62, "O": -2.27, "Si": 3.3}}, "run_times": ["r²SCAN+rVV10 relaxation, perturbation theory with a field and Allen–Feldman sums in our DFT code (98 atoms): 379 s on 16 vCPUs (AMD EPYC)."]}